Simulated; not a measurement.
{"formula": "Pd3Pt2In2", "space_group": "C2/m", "property": "electric field gradients and quadrupole couplings", "method": {"name": "r²SCAN", "program": "our DFT code", "known_error": "These runs use's own PAW data, which differ from the ground state's."}, "notes": ["The gradients are for atoms at rest. Vzz is the tensor's principal value of largest size. A coupling is the size of eQVzz/h, for the isotope's tabulated quadrupole moment Q (Stone, IAEA, INDC(NDS)-0833, 2021). A site's number counts its element's sites in the structure's order.", "Spin–orbit coupling is left out, which can move the gradients at and beside Pt and In. In our tests it moved some heavy elements' by next to nothing, and Bi's in Bi₂Se₃ by over half.", "We haven't compared a gradient at Pt with measurement, so the known error doesn't cover it."], "caution": "Some of these results are doubtful; see the notes after them.", "structure": {"cell": {"a": 8.851, "b": 4.019, "c": 6.525, "beta": 100.22}, "sites": [["Pd", "2a", 0, 0, 0], ["Pd", "4i", 0.2856, 0, 0.8513], ["Pt", "4i", 0.1389, 0, 0.4258], ["In", "4i", 0.4216, 0, 0.2702]], "relaxed_in": "r²SCAN", "starting_structure": "a calculated one from the Alexandria database"}, "values": {"sites": {"Pd1": {"Vzz_1e21_V_per_m2": -5.85, "asymmetry": 0.13, "isotope": "105Pd", "quadrupole_coupling_size_MHz": 93.3, "highest_NQR_line_MHz": 27.9}, "Pd2": {"Vzz_1e21_V_per_m2": 4.24, "asymmetry": 0.34, "isotope": "105Pd", "quadrupole_coupling_size_MHz": 67.6, "highest_NQR_line_MHz": 19.9}, "Pt": {"Vzz_1e21_V_per_m2": -5.09, "asymmetry": 0.26, "Vzz_axis": "along its bonds to In and Pt"}, "In": {"Vzz_1e21_V_per_m2": 4.93, "asymmetry": 0.13, "isotope": "115In", "quadrupole_coupling_size_MHz": 92.0, "highest_NQR_line_MHz": 15.3}}}, "ground_state": {"method": "r²SCAN", "program": "our DFT code", "energy_above_hull_meV_per_atom": 50, "magnetic_order": "none"}, "notes_on_the_results": {"notes": ["By Löwdin's projections in our DFT code, Pt's d orbitals hold 9.12 electrons, and dxy + dx²−y² − (dxz + dyz)/2 − dz² is −0.02, with z along the axis of Vzz. These counts move charge from anions to cations, so they compare only between sites with like neighbours, and to about 0.03 electron. A positive imbalance makes Vzz more positive, but uneven p orbitals, which aren't counted, often outweigh it.", "The gradient at Pd1, Pd2 and Pt is what is left of large parts that cancel. In our repeats of gradients over 0.3 × 10²¹ V/m² that passed our other checks, our DFT code's and VASP's sizes differed by over a quarter at 3 of 36 sites of Pd.", "At Pd1, Pd2 and In, a coarser mesh of k-points may change the gradient by up to a quarter, or by 0.04 × 10²¹ V/m² where it is small."]}, "run_times": {"this_property": ["Our DFT code, r²SCAN single point with electric field gradients (7 atoms, 3,520 k-points): 68 s on 16 vCPUs (Intel Xeon).", "Our DFT code, r²SCAN single point with electric field gradients on a coarser k-mesh as a check (7 atoms, 1,600 k-points): 71 s on 4 vCPUs (Intel Xeon).", "Our DFT code, r²SCAN single point (7 atoms, 784 k-points): 17 s on 16 vCPUs (AMD EPYC).", "Together these used 27 vCPU-minutes."]}}